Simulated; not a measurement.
{"formula": "BiNi4O8", "space_group": "R-3", "property": "orbital make-up of the electronic states", "method": {"name": "r²SCAN+U (U = 2.4 eV on Ni), with Löwdin's projections of the states", "program": "our DFT code", "known_error": "In our tests on eleven compounds of Cr to Ni, VASP's U, which acts on other orbitals than our DFT code's, gave the d states 1 to 9 points more of the valence edge, in one made the lowest empty state another band's, and moved the d states' centre up by up to 0.4 eV and the anion's p down by up to 0.6 in the five where those were compared, while another choice of orbitals often changes a share by 10 to 60% of itself."}, "notes": ["Our DFT code projects the states on free atoms' orbitals, made orthogonal by Löwdin's method, and our own script averages over energy, so counts and shares are approximate.", "A shell's centre is the mean energy of the middle 80% of its filled states, over all its element's atoms, and its marks are the means around their 10% and 90% points. Its count includes its share of the bonds, so a formally empty shell has one too.", "What a shell has below the lowest energy that is counted, as in the 2s bands of N, O and F, is left out, so its count can be short.", "Energies are from the Fermi level, and states are counted down to −12 eV, or −17 for Bi 6s. A shell may have gaps between its marks, so its centre is a mean and needn't be a level. Weight in a distant band can pull a mark far out, and the centre too.", "The U lowers the filled states of the shell that it acts on and raises the empty ones, so these figures depend on its size.", "Densities of states are of both spins, and are converged to about 5%, except beside narrow peaks and in dips. Those at the Fermi level are averaged over about 0.1 eV, so beside a steep edge they take in its tail.", "The rest of the states lies in shells that aren't named, such as most elements' outer s, or in no orbital, as between the atoms. Most metals' empty p shells aren't projected on, so their neighbours' counts and shares take in part of that weight.", "These states are calculated without spin–orbit coupling, which would split Bi 6p.", "The remaining notes are on the crystal's structure and ground state.", "r²SCAN+U can choose the wrong magnetic order, or give one to a crystal that really has none."], "caution": "The crystal's structure or ground state is in some doubt; see the notes after the results.", "values": {"filled_shells": {"Bi 6s": {"electrons_per_atom": 1.2, "centre_eV": -9.63, "lower_mark_eV": -10.5, "upper_mark_eV": -3.9}, "Bi 6p": {"electrons_per_atom": 1.1, "centre_eV": -5.17, "lower_mark_eV": -6.8, "upper_mark_eV": -1.8}, "Ni 3d": {"electrons_per_atom": 8.1, "centre_eV": -3.48, "lower_mark_eV": -5.9, "upper_mark_eV": -1.5}, "O 2p": {"electrons_per_atom": 5.0, "centre_eV": -3.37, "lower_mark_eV": -6.1, "upper_mark_eV": -1.0}}, "states_at_the_fermi_level_per_eV_per_atom": 0.057, "mean_states_per_eV_per_atom_in_ranges_from_the_fermi_level": {"−1.5 to 0 eV": 0.59, "−0.3 to 0 eV": 0.51, "0 to 0.3 eV": 0.023, "0 to 1.5 eV": 0.23}, "shares_at_the_fermi_level_percent": {"O 2p": 69, "Ni 3d": 26, "Bi 6s": 2, "the rest": 3}, "states_at_the_fermi_level_per_eV_per_atom_of_its_element": {"Bi 6s": 0.014, "Bi 6p": 0.002, "Ni 3d": 0.048, "O 2p": 0.064}}, "structure": {"cell": {"a": 5.768, "c": 15.442}, "sites": [["Bi", "3a", 0, 0, 0], ["Ni", "3b", 0, 0, 0.5], ["Ni", "9d", 0.5, 0, 0.5], ["O", "6c", 0, 0, 0.2229], ["O", "18f", 0.0121, 0.4834, 0.7601]], "relaxed_in": "r²SCAN+U (U = 2.4 eV on Ni)", "starting_structure": "a calculated one from the Alexandria database"}, "ground_state": {"method": "r²SCAN+U", "program": "our DFT code", "energy_above_hull_meV_per_atom": 133, "magnetic_order": "antiferromagnetic"}, "notes_on_the_results": {"notes": ["Within 1.5 eV of the Fermi level the density of states, per eV and atom and averaged over about 0.1 eV, is highest (1.09) at −1.25 eV. Within 1.5 eV of the Fermi level it is lowest (0.021) at +0.15 eV.", "The remaining notes are on the crystal's structure and ground state.", "The electrons with a U may settle in several states, and this is the lowest that a search found in this cell.", "The crystal comes out as a metal with its U, which suits insulators: a U favours moments, and an order of charges or orbitals that would open a gap can be missed."]}, "run_times": {"this_property": ["Our DFT code, r²SCAN+U single point with density of states (26 atoms, 180 k-points, 1,056-point k-mesh for the density of states, spin-polarised): 17 min on 16 vCPUs (AMD EPYC)."]}}